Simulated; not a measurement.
{"formula": "RbCe(CO3)2", "space_group": "C2/c", "property": "effective masses", "method": {"name": "r²SCAN+U without spin–orbit coupling or phonons, as the bare bands' conductivity masses, averaged over each edge's carriers at 300 K", "program": "The DFT code and BoltzTraP2 26.3.1"}, "notes": ["A carrier's mass is the harmonic mean over directions.", "The distance to the next band is the least at one k-point, among the states within 0.1 eV of the edge.", "A density-of-states mass is that of one band with both spins which would hold as many carriers.", "The moments are held in their order, which a real crystal may have lost at 300 K. Another order, even of nearly the same energy, can halve or double a heavy mass.", "Values are capped at 50 mₑ. A heavier mass is only rough, and the interpolation's noise can make it far too light.", "These masses can depend strongly on the U, and with the same U two codes differed by a quarter in one of our tests. Real carriers in such a crystal may hop as small polarons, which are left out.", "Coordinates of k are in the reciprocal axes of the conventional cell.", "The remaining notes are on the crystal's structure and ground state.", "In our tests on UO₂, CeO₂ and CeF₃, the gap in r²SCAN+U was about 1 to 3 eV too narrow (against the measured gaps in Chen and Kaltsoyannis, J. Phys. Chem. C 126, 11426, 2022; Lukens et al., Chemical Science, 2023; and Itoh et al., Journal of Luminescence, 2009).", "r²SCAN+U can choose the wrong magnetic order, or give one to a crystal that really has none."], "caution": "Some of these results are doubtful; see the notes after them.", "values": {"electron_mass_mₑ": "over 50", "electron_masses_by_direction_mₑ": {"at 14° from the normal to the bc plane": 38, "along b": "over 50", "at 14° from c": "over 50"}, "electron_density_of_states_mass_mₑ": 20, "effective_density_of_conduction_states_at_300_K_per_cm3": 2.3e+21, "conduction_bottom_at": "near k = (0.34, 0, −0.5)", "distance_to_the_next_conduction_band_of_its_spin_eV": 0.0, "distance_to_the_conduction_bottom_of_the_other_spin_eV": 0.73, "hole_mass_mₑ": "over 50", "hole_masses_by_direction_mₑ": {"along c": "over 50", "along b": "over 50", "normal to the bc plane": "over 50"}, "hole_density_of_states_mass_mₑ": 30, "effective_density_of_valence_states_at_300_K_per_cm3": 4.2e+21, "valence_top_at": "Γ", "distance_to_the_next_valence_band_of_its_spin_eV": 0.0, "distance_to_the_valence_top_of_the_other_spin_eV": 2.11}, "structure": {"cell": {"a": 8.904, "b": 9.865, "c": 7.226, "beta": 111.42}, "sites": [["Rb", "4e", 0, 0.1224, 0.25], ["Ce", "4e", 0, 0.6045, 0.25], ["C", "8f", 0.2304, 0.3821, 0.2591], ["O", "8f", 0.0909, 0.3846, 0.1129], ["O", "8f", 0.1744, 0.2179, 0.7186], ["O", "8f", 0.2355, 0.0178, 0.6198]], "relaxed_in": "r²SCAN+U (U = 1 eV on Ce)", "starting_structure": "a calculated one from the Alexandria database"}, "ground_state": {"method": "r²SCAN+U", "program": "dft", "energy_above_hull_meV_per_atom": 0, "magnetic_order": "ferromagnetic", "kind_of_order_is_decided_in_this_method": false}, "notes_on_the_results": {"notes": ["The conduction band comes within 0.02 eV of its bottom at Γ too.", "Electrons, whose edge lies at a point near k = (0.34, 0, −0.5): 37.5 mₑ at 14° from the normal to the bc plane, 53 along b and 95 at 14° from c, with a harmonic mean of 53. Their band comes within 0.02 eV of that edge at Γ, where the gap counts as direct. Their density-of-states mass, that of one band with both spins which would hold as many carriers as all their valleys do, is 20.2 mₑ. At the edge's own wavevector, the next band of its spin lies 0.03 eV higher. Among the states within 0.1 eV of the edge, that vertical distance falls to zero. The other spin's edge lies about 0.73 eV higher.", "Holes, whose edge lies at Γ: 290 mₑ along c, 6900 along b and 7000 normal to the bc plane, with a harmonic mean of 790. Their density-of-states mass, that of one band with both spins which would hold as many carriers as all their valleys do, is 30.5 mₑ. At the edge's own wavevector, the next band of its spin lies 0.02 eV lower. Among the states within 0.1 eV of the edge, that vertical distance falls to zero. The other spin's edge lies about 2.11 eV lower.", "HSE06 puts the conduction bottom at zone-boundary point k = (0, 1, 0), so the electrons' masses may differ from these.", "HSE06 puts the valence top at zone-boundary point k = (0, 1, 0), so the holes' masses may differ from these.", "The gap of these bands, 2.06 eV, is well under HSE06's, 4.41, so their edges may be other states than the real ones, or have other shapes.", "The conduction band may be cerium's 4f, which r²SCAN misplaces.", "A check of the slopes at some points suggests that the interpolation makes the holes about 9% too heavy.", "The remaining notes are on the crystal's structure and ground state.", "The magnetic order is undecided, since the lowest states are too close to rank with confidence."], "on_the_method": {"known_error": "We have no test on magnets or on bands as narrow as its electrons' and holes', whose masses depend strongly on the functional and the U, and whose real carriers often hop as small polarons."}}, "run_times": {"this_property": ["r²SCAN+U single point with band energies, 5 runs (20 atoms, 144 k-points, spin-polarised): from 22 s (bands at 57 k-points) to 2.1 min (bands at 320 k-points) on 16 vCPUs, summing to 6.0 min.", "BoltzTraP2, band interpolation and Boltzmann transport (20 atoms, 8 bands, 57 irreducible k-points): 5 s on 4 vCPUs (AMD EPYC).", "Together these used 96 vCPU-minutes."]}}